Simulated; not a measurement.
{"formula": "MgPd2Sn", "space_group": "P4/mmm", "property": "optical response and colour of a metal", "method": {"name": "r²SCAN", "program": "dft", "known_error": "In our tests on 21 metals, its reflectance near 633 nm missed the measured one by 4 percentage points in the median, but by 19 to 28 in copper, TiN and AuAl₂, and in an earlier test by 38 in VN."}, "notes": ["The spectrum is that of independent particles, without local fields or spin–orbit coupling. The free electrons' damping isn't calculated, but taken as 0.1 eV. The transitions between bands are smeared by 0.1 eV, and their lifetimes, which would smooth peaks and dips, are left out.", "A reflectance is a flat surface's at normal incidence, and the colour is that of its mirror reflection in daylight. They and ε are means over polarisations. The film is free-standing and has that mean ε, and the sunlight is AM1.5G. The sphere is far smaller than the wavelength, and a value for a range is a mean over photon energy. The dip is the lowest clear local minimum from 390 to 750 nm, and its place is only rough.", "The lowest plasmon is taken as the first energy at which ε₁ rises through zero with an ε₂ under 2, or under 5 if that zero is sharp. The strongest peak of energy loss can lie far higher. Over 8 eV ε₁ often grazes zero, so the plasmon can be many eV wide, and another zero could have counted. Its energy hasn't been tested against measurement."], "values": {"unscreened_plasma_energy_of_free_electrons_eV": 7.35, "least_unscreened_plasma_energy_over_polarisations_eV": 6.99, "polarisation_of_plasmon_and_onset": "along c", "lowest_plasmon_eV": 11.55, "interband_onset_eV": null, "reflectance_percent": {"450 nm": 37, "550 nm": 55, "633 nm": 70, "650 nm": 72}, "permittivity_at_633_nm": {"ε1": -9.2, "ε2": 6.9}, "dip_in_reflectance": {"wavelength_nm": 420, "reflectance_percent": 36}, "interband_ε2": {"0.5 eV": 19, "0.75 eV": 11, "1 eV": 13, "1.25 eV": 12, "1.5 eV": 13, "2 eV": 6.1, "3 eV": 8.4, "5 eV": 6.8}, "plasmonic_quality_−ε1/ε2_at_633_nm": 1.3, "colour_CIELAB": {"L*": 80, "a*": 4, "b*": 20, "C*": 20}, "sunlight_absorbed_by_an_opaque_piece_percent": 30, "daylight_through_a_10_nm_film_percent": 50, "width_of_hyperbolic_range_eV": 0.0, "absorption_of_a_small_sphere_in_water_um2_per_um3": {"400 to 700 nm": 30, "700 to 1350 nm": 4.0}, "mean_interband_ε2_from_800_to_2500_nm": 13}, "structure": {"cell": {"a": 4.465, "c": 3.368}, "sites": [["Mg", "1a", 0, 0, 0], ["Pd", "2e", 0, 0.5, 0.5], ["Sn", "1c", 0.5, 0.5, 0]], "relaxed_in": "r²SCAN", "starting_structure": "a calculated one from the Open Quantum Materials Database"}, "ground_state": {"method": "r²SCAN", "program": "dft", "energy_above_hull_meV_per_atom": 32, "magnetic_order": "none"}, "notes_on_the_results": {"notes": ["The free electrons' plasma energy is 7.35 eV (7.0 across c and 8.0 along c). The plasmon is given for light polarised along c, where the crystal conducts best. That polarisation's ε₁ first rises through zero at 2.94 eV, but with an ε₂ of 5.5 that is too damped to count as a plasmon. The lowest zero that is sharp, or has little loss, is the plasmon at 11.55 eV.", "Up to 8 eV, the mean ε₂ of the transitions between bands has a local peak of 9.7 at 3.2 eV. For light polarised along c, the ε₂ of the transitions between bands is already over 1 at 0.3 eV, the lowest energy that is looked at, so no onset is given. A clear window, in which it stays under 1 just above the plasmon, is looked for only where the plasmon lies under 5 eV.", "At 633 nm, by axis, ε is −7.5 + 7.1i across c and −13 + 6.5i along c. Depending on the polarisation, it reflects 65% across c and 79% along c, a contrast of 14 points.", "Between 0.5 and 5 eV, a small sphere of it in water absorbs with its most prominent peak at 2.53 eV, where its cross-section for each volume is 40 μm² per μm³ and ε is −4.5 + 4.8i for the polarisation that absorbs most. By 5 eV that cross-section has risen further, to 62. The sphere's plasmon needs ε₁ near −3.5 and a small ε₂.", "From 2.55 eV to 2.94 eV, ε₁ is negative for one polarisation and positive for another, and that is the widest of several such stretches. But to count as hyperbolic it has to be larger in size than ε₂ in both, and no such range is 0.05 eV wide. Within that stretch it comes nearest at 2.76 eV, where ε is 2.1 + 8.1i across c and −2.0 + 4.9i along c.", "The remaining notes are on the crystal's structure and ground state.", "The crystal lies 32 meV per atom above another structure of this formula, one from the Materials Project in space group Fm-3m."]}, "run_times": {"this_property": ["r²SCAN single point with independent-particle optics (4 atoms, 882 k-points, 441-point k-mesh for the optics, 62 bands, k·p interpolation between the k-points): 37 s on 4 vCPUs (Intel Xeon)."]}}